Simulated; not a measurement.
{"series": "recombinative desorption, as the cover of the other sites changes (reaction: Cl* + H* → HCl(g); crystal: Si; face: (001)-2×1; a guest atom: with one As atom in the nearest like top site that isn't bonded to the site; at the two atoms of one dimer (Si–Cl and Si–H))", "what_changes": "the cover of the other sites", "about": "These values are gathered from the members' own records, and the series may have further members that aren't given here. A pair of members is compared in the methods that have both. The methods disagree on it if two put it in opposite orders, each by more than any stated margin, and it's otherwise too close to tell if one is within that margin. Signs are counted likewise. A percentage is null where the mean size is within the margin. Agreement between methods doesn't show that they're right.", "quantities": [{"quantity": "the barrier from the lowest earlier minimum on the surface to the saddle, in eV", "methods_and_checks": ["Plane-wave PAW DFT on slabs in the DFT code, with no zero-point terms. A learned potential proposed the structures, r²SCAN+rVV10 converged them, and any other method is a single point on those. This sort of step missed our check against measurements. Against 6 measured barriers to the desorption of H₂ from Si, Ge and diamond, and of HCl and HBr from Ge, with zero-point terms added and the lowest of our mechanisms for each, r²SCAN+rVV10 was off by 0.33 eV on average (15% of their mean size), and too high in 4. On the same structures the error was 0.34 eV (15%) in HSE06-D3(BJ), 0.43 eV (19%) in rev-vdW-DF2, 0.49 eV (21%) in RPBE. Of 8 differences over 0.3 eV between those cases, r²SCAN+rVV10 had the right sign in 8, and was off by 0.63 eV (39%) on average. Most of the references rest on desorption peaks with an assumed prefactor, and are uncertain by about 15%. The largest misses, on diamond, are each for one mechanism. RPBE has no dispersion term, so can put a state that dispersion binds, as it does a large adsorbed molecule, far too high. The methods' agreement is therefore also counted without it."], "members": [{"member": "H", "note": "Its own record lists a doubt. Its saddle is very loose, or another motion's.", "r²SCAN+rVV10": 2.81, "HSE06-D3(BJ)": 2.71, "rev-vdW-DF2": 2.56, "RPBE": 2.52}, {"member": "none", "note": "Its own record lists a doubt. Its saddle is very loose, or another motion's.", "r²SCAN+rVV10": 2.79, "HSE06-D3(BJ)": 2.71, "rev-vdW-DF2": 2.54, "RPBE": 2.51}], "agreement": {"margin": 0.03, "all methods but RPBE": {"on_each_member's_sign": {"agree": 2, "disagree": 0}, "on_each_pair's_order": {"agree": 0, "disagree": 0, "too_close_to_tell": 1}}, "all methods": {"on_each_member's_sign": {"agree": 2, "disagree": 0}, "on_each_pair's_order": {"agree": 0, "disagree": 0, "too_close_to_tell": 1}}, "HSE06-D3(BJ) against r²SCAN+rVV10": {"on_each_member's_sign": {"agree": 2, "disagree": 0}, "on_each_pair's_order": {"agree": 0, "disagree": 0, "too_close_to_tell": 1}, "mean_difference": -0.09, "mean_absolute_difference_as_percent_of_the_mean_size": 3.2, "mean_absolute_difference_in_changes_between_members_as_percent_of_their_mean_size": null}, "rev-vdW-DF2 against r²SCAN+rVV10": {"on_each_member's_sign": {"agree": 2, "disagree": 0}, "on_each_pair's_order": {"agree": 0, "disagree": 0, "too_close_to_tell": 1}, "mean_difference": -0.25, "mean_absolute_difference_as_percent_of_the_mean_size": 8.9, "mean_absolute_difference_in_changes_between_members_as_percent_of_their_mean_size": null}, "RPBE against r²SCAN+rVV10": {"on_each_member's_sign": {"agree": 2, "disagree": 0}, "on_each_pair's_order": {"agree": 0, "disagree": 0, "too_close_to_tell": 1}, "mean_difference": -0.285, "mean_absolute_difference_as_percent_of_the_mean_size": 10.2, "mean_absolute_difference_in_changes_between_members_as_percent_of_their_mean_size": null}}}, {"quantity": "the largest rise on the whole way from the reactants to the products, any desorption included, in eV", "methods_and_checks": ["Plane-wave PAW DFT on slabs in the DFT code, with no zero-point terms. A learned potential proposed the structures, r²SCAN+rVV10 converged them, and any other method is a single point on those. This sort of step missed our check against measurements. Against 6 measured barriers to the desorption of H₂ from Si, Ge and diamond, and of HCl and HBr from Ge, with zero-point terms added and the lowest of our mechanisms for each, r²SCAN+rVV10 was off by 0.33 eV on average (15% of their mean size), and too high in 4. On the same structures the error was 0.34 eV (15%) in HSE06-D3(BJ), 0.43 eV (19%) in rev-vdW-DF2, 0.49 eV (21%) in RPBE. Of 8 differences over 0.3 eV between those cases, r²SCAN+rVV10 had the right sign in 8, and was off by 0.63 eV (39%) on average. Most of the references rest on desorption peaks with an assumed prefactor, and are uncertain by about 15%. The largest misses, on diamond, are each for one mechanism. RPBE has no dispersion term, so can put a state that dispersion binds, as it does a large adsorbed molecule, far too high. The methods' agreement is therefore also counted without it."], "members": [{"member": "H", "note": "Its own record lists a doubt.", "r²SCAN+rVV10": 3.05, "HSE06-D3(BJ)": 3.0, "rev-vdW-DF2": 2.8, "RPBE": 2.52}, {"member": "none", "note": "Its own record lists a doubt.", "r²SCAN+rVV10": 2.96, "HSE06-D3(BJ)": 2.89, "rev-vdW-DF2": 2.69, "RPBE": 2.52}], "agreement": {"margin": 0.03, "all methods but RPBE": {"on_each_member's_sign": {"agree": 2, "disagree": 0}, "on_each_pair's_order": {"agree": 1, "disagree": 0}}, "all methods": {"on_each_member's_sign": {"agree": 2, "disagree": 0}, "on_each_pair's_order": {"agree": 0, "disagree": 0, "too_close_to_tell": 1}}, "HSE06-D3(BJ) against r²SCAN+rVV10": {"on_each_member's_sign": {"agree": 2, "disagree": 0}, "on_each_pair's_order": {"agree": 1, "disagree": 0}, "mean_difference": -0.06, "mean_absolute_difference_as_percent_of_the_mean_size": 2.0, "mean_absolute_difference_in_changes_between_members_as_percent_of_their_mean_size": 22.2}, "rev-vdW-DF2 against r²SCAN+rVV10": {"on_each_member's_sign": {"agree": 2, "disagree": 0}, "on_each_pair's_order": {"agree": 1, "disagree": 0}, "mean_difference": -0.26, "mean_absolute_difference_as_percent_of_the_mean_size": 8.7, "mean_absolute_difference_in_changes_between_members_as_percent_of_their_mean_size": 22.2}, "RPBE against r²SCAN+rVV10": {"on_each_member's_sign": {"agree": 2, "disagree": 0}, "on_each_pair's_order": {"agree": 0, "disagree": 0, "too_close_to_tell": 1}, "mean_difference": -0.485, "mean_absolute_difference_as_percent_of_the_mean_size": 16.1, "mean_absolute_difference_in_changes_between_members_as_percent_of_their_mean_size": 100.0}}}, {"quantity": "the reaction energy, in eV", "methods_and_checks": ["Plane-wave PAW DFT on slabs in the DFT code, with no zero-point terms. A learned potential proposed the structures, r²SCAN+rVV10 converged them, and any other method is a single point on those. This sort of step missed our check against measurements. Against 6 measured barriers to the desorption of H₂ from Si, Ge and diamond, and of HCl and HBr from Ge, with zero-point terms added and the lowest of our mechanisms for each, r²SCAN+rVV10 was off by 0.33 eV on average (15% of their mean size), and too high in 4. On the same structures the error was 0.34 eV (15%) in HSE06-D3(BJ), 0.43 eV (19%) in rev-vdW-DF2, 0.49 eV (21%) in RPBE. Of 8 differences over 0.3 eV between those cases, r²SCAN+rVV10 had the right sign in 8, and was off by 0.63 eV (39%) on average. Most of the references rest on desorption peaks with an assumed prefactor, and are uncertain by about 15%. The largest misses, on diamond, are each for one mechanism. RPBE has no dispersion term, so can put a state that dispersion binds, as it does a large adsorbed molecule, far too high. The methods' agreement is therefore also counted without it."], "members": [{"member": "H", "note": "Its own record lists a doubt.", "r²SCAN+rVV10": 3.05, "HSE06-D3(BJ)": 3.0, "rev-vdW-DF2": 2.8, "RPBE": 2.49}, {"member": "none", "note": "Its own record lists a doubt.", "r²SCAN+rVV10": 2.96, "HSE06-D3(BJ)": 2.89, "rev-vdW-DF2": 2.69, "RPBE": 2.38}], "agreement": {"margin": 0.03, "all methods but RPBE": {"on_each_member's_sign": {"agree": 2, "disagree": 0}, "on_each_pair's_order": {"agree": 1, "disagree": 0}}, "all methods": {"on_each_member's_sign": {"agree": 2, "disagree": 0}, "on_each_pair's_order": {"agree": 1, "disagree": 0}}, "HSE06-D3(BJ) against r²SCAN+rVV10": {"on_each_member's_sign": {"agree": 2, "disagree": 0}, "on_each_pair's_order": {"agree": 1, "disagree": 0}, "mean_difference": -0.06, "mean_absolute_difference_as_percent_of_the_mean_size": 2.0, "mean_absolute_difference_in_changes_between_members_as_percent_of_their_mean_size": 22.2}, "rev-vdW-DF2 against r²SCAN+rVV10": {"on_each_member's_sign": {"agree": 2, "disagree": 0}, "on_each_pair's_order": {"agree": 1, "disagree": 0}, "mean_difference": -0.26, "mean_absolute_difference_as_percent_of_the_mean_size": 8.7, "mean_absolute_difference_in_changes_between_members_as_percent_of_their_mean_size": 22.2}, "RPBE against r²SCAN+rVV10": {"on_each_member's_sign": {"agree": 2, "disagree": 0}, "on_each_pair's_order": {"agree": 1, "disagree": 0}, "mean_difference": -0.57, "mean_absolute_difference_as_percent_of_the_mean_size": 19.0, "mean_absolute_difference_in_changes_between_members_as_percent_of_their_mean_size": 22.2}}}]}